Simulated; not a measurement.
{"formula": "MgHgSe2", "space_group": "P3m1", "property": "point defect", "of": {"defect": "Se vacancy", "site": ["Se", "1a", 0, 0, 0.6283]}, "method": {"name": "HSE06 supercell at one k-point, with the atoms held where r²SCAN+rVV10 left them after a search in PBEsol, and corrected for its size", "program": "VASP 6.6.1, with our DFT code for the band gap and the permittivities, and pydefect 0.10.1 for the correction", "known_error": "Seven anion vacancies' levels were 0.5 eV from measured ones on average."}, "notes": ["Charges from +2 to −2 were calculated, in a supercell of 48 atoms whose images lie 11.0 Å apart. There, at one mean-value k-point, away from Γ, VASP relaxed 14 defect structures with PBEsol, and then, with r²SCAN+rVV10, the best at each charge that the defect held. A relaxation stops, often at its first step in the second functional, once it is predicted to gain under 4 meV more in the first or 8 meV in the second, and that gain is counted. One that runs out of steps may have up to 50 meV left. The size correction (after Kumagai and Oba) uses a static permittivity of 10.8 to 13.1 by axis. Of two sites it is on the one that is lowest at a charge of +2, by 1.17 eV in PBEsol. Its other charges were started only there, and on another site its levels may differ.", "Only the nearest neighbours are listed, so longer bonds may be left out.", "The remaining notes are on the crystal's structure and ground state.", "Without spin–orbit coupling, a narrow gap in r²SCAN+rVV10 of a compound of Sb, Te, Hg or Tl can be too wide as well as too narrow."], "caution": "Some of these results are doubtful; see the notes after them.", "structure": {"cell": {"a": 4.279, "c": 6.94}, "sites": [["Mg", "1a", 0, 0, 0], ["Hg", "1b", "1/3", "2/3", 0.4892], ["Se", "1a", 0, 0, 0.6283], ["Se", "1b", "1/3", "2/3", 0.106]], "relaxed_in": "r²SCAN+rVV10", "starting_structure": "a calculated one from the Open Quantum Materials Database"}, "values": {"host_band_gap_eV": 1.15, "stable_charges": [2, 0], "transition_levels": [{"charges": "+2/0", "above_valence_band_eV": 0.9, "below_conduction_band_eV": 0.25}]}, "ground_state": {"method": "r²SCAN+rVV10", "program": "our DFT code", "energy_above_hull_meV_per_atom": 38, "magnetic_order": "none"}, "notes_on_the_results": {"notes": ["VASP then ran HSE06 on three of the defect's structures and on the perfect cell, with the atoms held. Those are the states that were stable in r²SCAN or might become so, and the hybrid hasn't tested any other charge. The valence-band top is the perfect cell's highest level, moved by r²SCAN's step from its k-point to the true top, and the gap of 1.1 eV is HSE06's by our DFT code. These values leave out spin–orbit coupling, which narrows the ground state's gap by 0.09 eV.", "As the Fermi level rises through the gap, the defect's charge goes from +2 to 0. (+2/0) lies 0.90 eV above the valence-band top and 0.25 eV below the conduction-band bottom. It takes more than one electron at once (negative U), and there the charge +1 lies 0.21 eV higher by a hydrogen-like estimate. No negative state was found to be stable in the gap.", "Counting from the valence-band top, the study from r²SCAN+rVV10's energies, in the same gap, has (+2/0) at 0.60 eV.", "At a charge of +2, one Mg atom nearby moves 1.3 Å away from the site, and then has 4 Se at 2.54 to 2.80 Å. At a charge of 0, one Mg atom nearby moves 1.4 Å away from the site, and then has 4 Se at 2.55 to 2.72 Å.", "Another form of this crystal is 3 meV per atom lower, so this one may be unstable to a distortion that this supercell can't hold."]}, "run_times": {"this_property": ["Our DFT code, r²SCAN single point, 2 runs (4 atoms): 5 s (108 k-points) and 10 s (450 k-points) on 4 vCPUs (AMD EPYC).", "Our DFT code, r²SCAN single point with band energies, 2 runs (4 atoms, 243 k-points): 5 s (bands at 4 k-points) and 13 s (bands at 173 k-points) on 4 vCPUs (AMD EPYC).", "Our DFT code, HSE06 single point (4 atoms, 196 k-points): 22 s on 16 vCPUs (AMD EPYC).", "Our DFT code, r²SCAN single point with band energies (4 atoms, 240 k-points, bands at 4 k-points): 7 s on 4 vCPUs (AMD EPYC).", "Our DFT code, r²SCAN DFPT Γ-point phonons, permittivity and Born charges with their ground state (4 atoms, 450 k-points, further k-points of its own for the field's response): 26 s on 16 vCPUs (AMD EPYC).", "pydefect, finite-size charge corrections, 18 runs: 2 to 3 s each on 4 vCPUs (AMD EPYC), summing to 37 s.", "Its runs, timed or not, include those on the perfect crystal, and the semilocal search for the defect's structures."]}}